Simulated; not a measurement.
{"formula": "GaP", "crystal": "GaP", "space_group": "F-43m", "property": "how much a point defect lowers the lattice thermal conductivity", "of": {"defect": "Y on Ga's site", "site": "4a (0, 0, 0)", "charge": 0, "unpaired_electrons": 0, "guest's_distance_from_that_site_in_r²SCAN_Å": 0.0, "masses_amu": {"Y": 88.9, "Ga": 69.7}, "1e20_per_cm3_as_percent_of_the_atoms": 0.2}, "series": ["Defects on Ga's site in GaP, at a charge of 0, as scatterers of heat", "Y on Ga's site in GaP, at each charge, as a scatterer of heat", "Y on Ga's site in different crystals, at a charge of 0, as a scatterer of heat"], "method": {"programs": "VASP 6.6.1 for the forces, phono3py 4.13 for three-phonon scattering and the Boltzmann equation, FourPhonon 1.3 for four-phonon scattering, and our own scripts for the sum over the three lowest branches, isotope scattering (by Tamura's formula), relaxations, force constants and T-matrix", "steps": ["The defect's spin and starting structure were taken from a separate search of ours in VASP, among several structures.", "It was relaxed in r²SCAN in supercells of 64 and 216 sites, and from r²SCAN's structure in HSE06 and in PBEsol in 64, each at that method's own lattice constants. Since one k-point can distort a defect in the small supercell, r²SCAN relaxed it there with 4 symmetric ones, and the force that one alone then leaves was taken out of the other two methods' relaxations. Its distances and stretching constants are given for the large supercell in r²SCAN, and for the small one in the other two.", "In each of those, force constants were calculated for the guest and its first neighbours, and for any far-moved or spin-bearing atoms and their neighbours, by moves of ±0.02 Å, with symmetry used for equivalent atoms. In r²SCAN's small supercell that was done for the nearest 17 atoms, out to about the second neighbours, and every method takes the outer ones' part from there. HSE06 and PBEsol take the change from the small supercell to the large one from r²SCAN. Further out, to about 11 Å, the change in the force constants comes from the defect's strain and the pure crystal's third-order constants.", "Each phonon's rate of scattering is the T-matrix's, which holds to all orders for one defect in an endless crystal (after Mingo and others, 2010). It's averaged over the defect's orientations, multiplied by the concentration, and added to the phonon's other rates. A rate that is given for a frequency is a weighted mean over the phonons within about 12% of it, each scaled to it as the fourth power (or within about 20% and as the square, for the pure crystal's). So near a sharp resonance it can be far from the rate at that very frequency. Mass and bonds interfere, so their separate parts don't add up to the whole. A resonance here is a frequency at which one scattering channel's phase shift rises through an odd multiple of π/2, where that channel scatters as strongly as it can. It may be sharp or very broad, and is counted only if the shift goes on by at least 0.1π before it falls back. The shifts are found with the crystal's spectrum smoothed over about 0.2% of its highest frequency, so a resonance that needs a sharper feature of that spectrum, such as a flat band's edge, isn't counted. In 200 tests on coarser grids of frequencies and wavevectors, 96% gave the same result within 3%. In the others the lowest resonance moved by up to 60%, or was found on only one grid.", "The pure crystal was relaxed in each method, at 0 K and with no thermal expansion. HSE06's was relaxed in r²SCAN with the hybrid's change in the forces and stress added, as found in a supercell of 64 atoms.", "Its harmonic force constants come from moving each atom by ±0.02 Å, in r²SCAN in a supercell of 216 atoms. HSE06's and PBEsol's are those, plus the method's own difference from r²SCAN in 64 atoms. Each supercell has one k-point, away from Γ, and a cutoff of 420 eV. The host's Ga has its d shell in the PAW core. The dipoles' long-range part has VASP's Born charges in PBEsol, and the electronic permittivity in r²SCAN from our DFT code. It's multiplied by 1.02 in HSE06 and 0.89 in PBEsol, as fitted to their distant force constants.", "Its third- and fourth-order constants were fitted to the forces in small, randomly shaken supercells, in r²SCAN and in PBEsol. HSE06 has no fit of its own. It takes r²SCAN's, with the third order multiplied by 1.01, the ratio of the two methods' cubic forces in one shaken supercell.", "The conductivity is the lattice's alone, with three-phonon, four-phonon and natural isotope scattering, and is a mean over directions unless one is named. Relaxation times were summed over a mesh of 29,791 wavevectors, except in the three lowest branches, which our own script summed over 6,000 distinct ones that crowd towards Γ. There the three- and four-phonon rates are interpolated, with the three-phonon ones near Γ calculated on meshes two and four times as fine. For longer waves than were calculated, both are taken to fall as the square of the frequency. What the full solution of the Boltzmann equation adds to the relaxation times' result was taken from a mesh of 9,261 wavevectors, and the tunnelling between branches was added."], "known_error": "This method missed our pass mark against measurements at 300 K. For 11 impurities that give few free carriers, r²SCAN's added thermal resistivity is typically off by a factor of 1.6, either way, where the mark was 1.5. The worst three are off by 2.5 to 3, and the conductivity itself typically by 22%. Of 21 pairs of their samples that differ clearly, 15 are in the right order. A twelfth impurity gave no result. The change in the force constants is cut off beyond the nearest atoms, in every method alike. Against r²SCAN's own forces for a frozen sound wave, on ten dopants, that put the bonds' part of the scattering off by about 10% in the middle of the acoustic band, and by a typical factor of 1.5 (2.7 at worst) at the lowest frequencies tested, either way. Against published calculations of 12 defects, r²SCAN's added resistivity is within 40% for nine. For three shallow dopants it's about two to four times smaller than theirs, which we haven't explained."}, "results": {"r²SCAN": {"mean_conductivity_at_300_K_W_per_m_K": {"pure": 103, "1e17 per cm³": 101, "1e18 per cm³": 89.5, "1e19 per cm³": 62.2, "1e20 per cm³": 33.1, "1e21 per cm³": 14.4}, "defects_per_cm3_that_lower_it_by": {"a tenth": 6.9e+17, "half": 2.2e+19}, "with_1e20_defects_per_cm3": {"fall_at_300_K_percent": 68, "added_thermal_resistivity_at_300_K_m_K_per_kW": 20, "conductivity_at_300_K_with_part_of_the_scattering_W_per_m_K": {"the change of mass alone": 89.5, "the change of the bonds alone": 34.1}, "other_conductivities_W_per_m_K": {"at 200 K": {"pure": 173, "with_defects": 47.5}, "at 400 K": {"pure": 71.1, "with_defects": 26.0}, "at 600 K": {"pure": 42.1, "with_defects": 18.5}, "with boundaries that limit free paths to 20 nm, at 300 K": {"pure": 8.03, "with_defects": 6.03}, "with boundaries that limit free paths to 100 nm, at 300 K": {"pure": 22.3, "with_defects": 12.0}, "with boundaries that limit free paths to 1000 nm, at 300 K": {"pure": 58.9, "with_defects": 19.9}}, "below_which_half_of_the_heat_is_carried_by_relaxation_times_at_300_K": {"frequency_THz": {"pure": 2.1}, "free_path_nm": {"pure": 770}}, "mean_scattering_rates_of_phonons_at_300_K_per_ns": {"0.5 THz": {"by_the_defects": 0.06, "by_their_mass_alone": 0.0007, "by_their_bonds_alone": 0.059, "in_the_pure_crystal": 0.77}, "1 THz": {"by_the_defects": 1.3, "by_their_mass_alone": 0.013, "by_their_bonds_alone": 1.2, "in_the_pure_crystal": 5.0}, "1.5 THz": {"by_the_defects": 20, "by_their_mass_alone": 0.091, "by_their_bonds_alone": 13, "in_the_pure_crystal": 3.6}, "2 THz": {"by_the_defects": 220, "by_their_mass_alone": 0.5, "by_their_bonds_alone": 210, "in_the_pure_crystal": 3.9}, "3 THz": {"by_the_defects": 78, "by_their_mass_alone": 7.7, "by_their_bonds_alone": 78, "in_the_pure_crystal": 28}, "4 THz": {"by_the_defects": 46, "by_their_mass_alone": 4.9, "by_their_bonds_alone": 42, "in_the_pure_crystal": 160}}}, "lowest_resonance": {"frequency_THz": 1.9}, "the_guest's_neighbours": [{"to": "4 P", "distance_Å": 2.64, "stretching_constant_eV_per_Å2": 7.9}], "Ga's_neighbours_in_the_pure_crystal": [{"to": "4 P", "distance_Å": 2.37, "stretching_constant_eV_per_Å2": 6.4}], "principal_stiffnesses_against_moving_that_atom_alone_eV_per_Å2": {"Y": [11.3, 11.3, 11.3], "Ga in the pure crystal": [10.9, 10.9, 10.9]}}, "HSE06": {"mean_conductivity_at_300_K_W_per_m_K": {"pure": 113, "1e17 per cm³": 111, "1e18 per cm³": 98.1, "1e19 per cm³": 67.9, "1e20 per cm³": 35.8, "1e21 per cm³": 15.6}, "defects_per_cm3_that_lower_it_by": {"a tenth": 6.6e+17, "half": 2.1e+19}, "with_1e20_defects_per_cm3": {"fall_at_300_K_percent": 68, "added_thermal_resistivity_at_300_K_m_K_per_kW": 19, "conductivity_at_300_K_with_part_of_the_scattering_W_per_m_K": {"the change of mass alone": 97.5, "the change of the bonds alone": 37.0}, "other_conductivities_W_per_m_K": {"at 200 K": {"pure": 189, "with_defects": 51.3}, "at 400 K": {"pure": 78.3, "with_defects": 28.2}, "at 600 K": {"pure": 46.7, "with_defects": 20.2}, "with boundaries that limit free paths to 20 nm, at 300 K": {"pure": 8.41, "with_defects": 6.3}, "with boundaries that limit free paths to 100 nm, at 300 K": {"pure": 23.6, "with_defects": 12.7}, "with boundaries that limit free paths to 1000 nm, at 300 K": {"pure": 63.2, "with_defects": 21.3}}, "below_which_half_of_the_heat_is_carried_by_relaxation_times_at_300_K": {"frequency_THz": {"pure": 2.1}, "free_path_nm": {"pure": 840}}, "mean_scattering_rates_of_phonons_at_300_K_per_ns": {"0.5 THz": {"by_the_defects": 0.055, "by_their_mass_alone": 0.00068, "by_their_bonds_alone": 0.053, "in_the_pure_crystal": 0.75}, "1 THz": {"by_the_defects": 1.2, "by_their_mass_alone": 0.013, "by_their_bonds_alone": 1.1, "in_the_pure_crystal": 4.4}, "1.5 THz": {"by_the_defects": 16, "by_their_mass_alone": 0.087, "by_their_bonds_alone": 11, "in_the_pure_crystal": 3.4}, "2 THz": {"by_the_defects": 230, "by_their_mass_alone": 0.47, "by_their_bonds_alone": 200, "in_the_pure_crystal": 3.5}, "3 THz": {"by_the_defects": 79, "by_their_mass_alone": 7.6, "by_their_bonds_alone": 80, "in_the_pure_crystal": 24}, "4 THz": {"by_the_defects": 46, "by_their_mass_alone": 4.9, "by_their_bonds_alone": 42, "in_the_pure_crystal": 120}}}, "lowest_resonance": {"frequency_THz": 1.9}, "the_guest's_neighbours": [{"to": "4 P", "distance_Å": 2.62, "stretching_constant_eV_per_Å2": 8.2}], "Ga's_neighbours_in_the_pure_crystal": [{"to": "4 P", "distance_Å": 2.37, "stretching_constant_eV_per_Å2": 6.7}], "principal_stiffnesses_against_moving_that_atom_alone_eV_per_Å2": {"Y": [11.4, 11.4, 11.4], "Ga in the pure crystal": [11.3, 11.3, 11.3]}}, "PBEsol": {"mean_conductivity_at_300_K_W_per_m_K": {"pure": 98.3, "1e17 per cm³": 96.9, "1e18 per cm³": 87.8, "1e19 per cm³": 61.3, "1e20 per cm³": 31.9, "1e21 per cm³": 14.1}, "defects_per_cm3_that_lower_it_by": {"a tenth": 9.2e+17, "half": 2.4e+19}, "with_1e20_defects_per_cm3": {"fall_at_300_K_percent": 68, "added_thermal_resistivity_at_300_K_m_K_per_kW": 21, "conductivity_at_300_K_with_part_of_the_scattering_W_per_m_K": {"the change of mass alone": 85.0, "the change of the bonds alone": 32.8}, "other_conductivities_W_per_m_K": {"at 200 K": {"pure": 168, "with_defects": 45.4}, "at 400 K": {"pure": 66.4, "with_defects": 25.1}, "at 600 K": {"pure": 38.3, "with_defects": 17.9}, "with boundaries that limit free paths to 20 nm, at 300 K": {"pure": 8.13, "with_defects": 6.05}, "with boundaries that limit free paths to 100 nm, at 300 K": {"pure": 22.0, "with_defects": 11.7}, "with boundaries that limit free paths to 1000 nm, at 300 K": {"pure": 56.3, "with_defects": 18.9}}, "below_which_half_of_the_heat_is_carried_by_relaxation_times_at_300_K": {"frequency_THz": {"pure": 2.0}, "free_path_nm": {"pure": 760}}, "mean_scattering_rates_of_phonons_at_300_K_per_ns": {"0.5 THz": {"by_the_defects": 0.085, "by_their_mass_alone": 0.00085, "by_their_bonds_alone": 0.083, "in_the_pure_crystal": 0.88}, "1 THz": {"by_the_defects": 2.1, "by_their_mass_alone": 0.017, "by_their_bonds_alone": 1.9, "in_the_pure_crystal": 3.4}, "1.5 THz": {"by_the_defects": 82, "by_their_mass_alone": 0.12, "by_their_bonds_alone": 36, "in_the_pure_crystal": 3.5}, "2 THz": {"by_the_defects": 92, "by_their_mass_alone": 0.86, "by_their_bonds_alone": 140, "in_the_pure_crystal": 5.6}, "3 THz": {"by_the_defects": 63, "by_their_mass_alone": 7.1, "by_their_bonds_alone": 62, "in_the_pure_crystal": 32}, "4 THz": {"by_the_defects": 45, "by_their_mass_alone": 5.1, "by_their_bonds_alone": 43, "in_the_pure_crystal": 110}}}, "lowest_resonance": {"frequency_THz": 1.7}, "the_guest's_neighbours": [{"to": "4 P", "distance_Å": 2.62, "stretching_constant_eV_per_Å2": 7.8}], "Ga's_neighbours_in_the_pure_crystal": [{"to": "4 P", "distance_Å": 2.37, "stretching_constant_eV_per_Å2": 6.5}], "principal_stiffnesses_against_moving_that_atom_alone_eV_per_Å2": {"Y": [10.8, 10.8, 10.8], "Ga in the pure crystal": [10.6, 10.6, 10.6]}}}, "agreement": "At 300 K, 1e20 of these defects per cm³ lower the mean conductivity by 68% in r²SCAN, 68% in HSE06 and 68% in PBEsol. So the methods agree closely on the added resistivity, whose largest value is 1.11 times the smallest. Beside that of the Ga that it replaces, the guest's mean stiffness is 3% higher in r²SCAN, 1% higher in HSE06 and 1% higher in PBEsol. In every method the change of the bonds alone scatters more than that of mass. The lowest resonance is at 1.9 THz in r²SCAN, 1.9 THz in HSE06 and 1.7 THz in PBEsol.", "structure": {"host": {"cell_in_Å": {"r²SCAN": {"a": 5.467}, "HSE06": {"a": 5.463}, "PBEsol": {"a": 5.474}}, "sites_in_r²SCAN": [["Ga", "4a", 0.0, 0.0, 0.0], ["P", "4c", 0.25, 0.25, 0.25]], "starting_structure": "a measured one from the Crystallography Open Database"}, "the_guest's_place_in_r²SCAN_as_fractions_of_the_cell": [0.0, 0.0, 0.0], "nearby_atoms_in_r²SCAN_in_Å_from_the_guest_with_x_along_a_and_y_in_the_plane_of_a_and_b": [["Y", 0.0, 0.0, 0.0], ["P", 1.52, 1.52, 1.52], ["P", -1.52, -1.52, 1.52], ["P", -1.52, 1.52, -1.52], ["P", 1.52, -1.52, -1.52], ["Ga", 2.79, 2.79, 0.01], ["Ga", -2.79, -2.79, 0.01], ["Ga", -2.79, 0.01, -2.79], ["Ga", -0.01, 2.79, -2.79], ["Ga", 2.79, 0.01, 2.79], ["Ga", -0.01, -2.79, 2.79], ["Ga", 2.79, -2.79, -0.01], ["Ga", 0.01, -2.79, -2.79], ["Ga", 2.79, -0.01, -2.79], ["Ga", -2.79, 2.79, -0.01], ["Ga", -2.79, -0.01, 2.79], ["Ga", 0.01, 2.79, 2.79]]}, "notes": {"on all the methods": ["These values are for this defect alone, spread at random, with no clusters or precipitates. The higher concentrations may be far more than the crystal can dissolve.", "Spin–orbit coupling is left out.", "In r²SCAN, the added resistivity at 1e20 per cm³ changes by 0.16% without the finest mesh of wavevectors, by relaxation times, and by 2.6% if the second neighbours' own force constants come from the strain alone.", "In the small supercell, one k-point leaves a force of up to 0.17 eV/Å in r²SCAN on the structure that was relaxed with several. So the defect feels its periodic images strongly there, and the other methods' differences from r²SCAN are less sure.", "The pure crystal's own force constants and scattering rates were calculated once beforehand, in 113 core-hours, which the runs below leave out."], "on r²SCAN": ["Left free, it lost some of the symmetry of r²SCAN's structure in the small supercell, but gained under 1 meV by that. The single k-point lacks that symmetry too and is the likely cause, so it was relaxed again with the symmetry held, and that is the structure used."], "on PBEsol": ["Left free, it lost some of the symmetry of r²SCAN's structure in the small supercell, but gained under 1 meV by that. The single k-point lacks that symmetry too and is the likely cause, so it was relaxed again with the symmetry held, and that is the structure used."]}, "run_times": ["r²SCAN relaxation in VASP, 3 runs (64 to 216 atoms): 362 to 1,350 s each on 32 vCPUs (AMD EPYC, Intel Xeon).", "r²SCAN relaxation in VASP (64 atoms): 59 s on 16 vCPUs (AMD EPYC).", "r²SCAN force constants in VASP (64 atoms): 560 s on 16 vCPUs (AMD EPYC).", "the change in the force constants, and the supercell's stability, 4 runs: 1 to 2 s each on 4 vCPUs (AMD EPYC, Intel Xeon).", "r²SCAN force constants in VASP, 2 runs (216 atoms): 1,113 to 1,444 s each on 32 vCPUs (AMD EPYC).", "the T-matrix, and the Boltzmann equation in phono3py, 3 runs: 320 to 452 s each on 16 vCPUs (AMD EPYC, Intel Xeon).", "the scattering's phase shifts, for any resonances, 3 runs: 75 to 94 s each on 16 vCPUs (AMD EPYC, Intel Xeon).", "HSE06 relaxation in VASP (64 atoms): 344 s on 16 vCPUs (Intel Xeon).", "HSE06 force constants in VASP (64 atoms): 1,719 s on 16 vCPUs (Intel Xeon).", "PBEsol relaxation in VASP, 2 runs (64 atoms): 48 to 85 s each on 16 vCPUs (AMD EPYC).", "PBEsol force constants in VASP (64 atoms): 197 s on 16 vCPUs (AMD EPYC)."]}